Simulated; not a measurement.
{"formula": "Sc6RhAs2", "space_group": "P-62m", "property": "orbital make-up of the electronic states", "method": {"name": "r²SCAN, with Löwdin's projections of the states", "program": "our DFT code", "known_error": "In our tests on 61 crystals, our DFT code and VASP agreed within 0.05 eV on a centre and 1 point on a share nine times in ten, but another choice of orbitals often changes a share by 10 to 60% of itself, and typically moves a centre by 0.1 eV, or by 0.3 for an early metal's d and 0.7 for a metal's p."}, "notes": ["Our DFT code projects the states on free atoms' orbitals, made orthogonal by Löwdin's method, and our own script averages over energy, so counts and shares are approximate.", "A shell's centre is the mean energy of the middle 80% of its filled states, over all its element's atoms, and its marks are the means around their 10% and 90% points. Its count includes its share of the bonds, so a formally empty shell has one too.", "Energies are from the Fermi level, and states are counted down to −12 eV, or −17 for Sc 3d, As 4s and As 4p. A shell may have gaps between its marks, so its centre is a mean and needn't be a level. Weight in a distant band can pull a mark far out, and the centre too.", "Densities of states are of both spins, and are converged to about 5%, except beside narrow peaks and in dips. Those at the Fermi level are averaged over about 0.1 eV, so beside a steep edge they take in its tail.", "The rest of the states lies in shells that aren't named, such as most elements' outer s, or in no orbital, as between the atoms. Most metals' empty p shells aren't projected on, so their neighbours' counts and shares take in part of that weight.", "The d shell of Sc is wide enough to take in part of the neighbours' states, so its weight in the filled states and at the Fermi level can be too high.", "The remaining notes are on the crystal's structure and ground state.", "r²SCAN can give a metal moments that are too large, or that the real one lacks, and can choose the wrong order."], "values": {"filled_shells": {"Sc 3d": {"electrons_per_atom": 1.9, "centre_eV": -1.89, "lower_mark_eV": -4.6, "upper_mark_eV": -0.3}, "Rh 4d": {"electrons_per_atom": 8.4, "centre_eV": -3.05, "lower_mark_eV": -3.7, "upper_mark_eV": -2.4}, "As 4s": {"electrons_per_atom": 1.6, "centre_eV": -11.62, "lower_mark_eV": -12.0, "upper_mark_eV": -10.0}, "As 4p": {"electrons_per_atom": 4.1, "centre_eV": -3.68, "lower_mark_eV": -5.0, "upper_mark_eV": -2.1}}, "states_at_the_fermi_level_per_eV_per_atom": 0.5, "mean_states_per_eV_per_atom_in_ranges_from_the_fermi_level": {"−1.5 to 0 eV": 0.63, "−0.3 to 0 eV": 0.42, "0 to 0.3 eV": 1.01, "0 to 1.5 eV": 0.96}, "shares_at_the_fermi_level_percent": {"Sc 3d": 82, "Rh 4d": 4, "As 4p": 2, "the rest": 12}, "states_at_the_fermi_level_per_eV_per_atom_of_its_element": {"Sc 3d": 0.61, "Rh 4d": 0.18, "As 4s": 0.008, "As 4p": 0.048}}, "structure": {"cell": {"a": 7.389, "c": 3.842}, "sites": [["Sc", "3f", 0.4084, 0, 0], ["Sc", "3g", 0.7504, 0, 0.5], ["Rh", "1a", 0, 0, 0], ["As", "2d", "1/3", "2/3", 0.5]], "relaxed_in": "r²SCAN", "starting_structure": "a calculated one from the Alexandria database"}, "ground_state": {"method": "r²SCAN", "program": "our DFT code", "energy_above_hull_meV_per_atom": 21, "magnetic_order": "ferromagnetic"}, "notes_on_the_results": {"notes": ["Within 1.5 eV of the Fermi level the density of states, per eV and atom and averaged over about 0.1 eV, is highest (1.49) at +0.30 eV. It stays above half of that from +0.08 to +1.28 eV. Within 1.5 eV of the Fermi level it is lowest (0.35) at the lower end of that range."]}, "run_times": {"this_property": ["Our DFT code, r²SCAN single point with density of states (9 atoms, 324 k-points, 2,057-point k-mesh for the density of states, spin-polarised): 50 s on 16 vCPUs (AMD EPYC)."]}}